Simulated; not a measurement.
{"fragment": "Mo(PhEt)2", "formula": "MoC16H20", "covered_by": "PhEt*, 1 in the cell, or 0.6 a nm²", "abbreviations": {"PhEt": "ethylbenzene, C8H10"}, "face": "Mo(321)", "about": "Part of a network of reactions for the thermal atomic layer deposition of Mo on itself. The slab was cut from the crystal at rev-vdW-DF2's lattice (a = 3.149 Å), and is 8.2 Å thick, with its lowest 45% of atoms held. It has narrow (110) terraces, between close-packed steps. In rev-vdW-DF2's tests of this slab with Cl, CO and an adatom, a finer k-mesh than the energies' moved an energy of adsorption by up to 0.02 eV (0.9%), a wider cell (where the site was the same) by 0.010 eV (0.5%), and more held layers by 0.007 eV (0.4%), where the percentages are of those energies' mean size.", "method": "Plane-wave PAW DFT in our DFT code. rev-vdW-DF2 made the structures and vibrations, from starts that learned potentials proposed, and r²SCAN+rVV10, optB88-vdW and RPBE are single points on those structures. optB88-vdW is close kin to rev-vdW-DF2, so their agreement shows little. RPBE has no dispersion, so it binds large fragments too weakly, to the slab and to each other. A star marks what is adsorbed. Energies are electronic, with no zero-point energy unless they say so. PET-MAD ran with D3 dispersion. The slab is Mo99, with its lowest 45 atoms held, in a cell of 1.67 nm² by 27.5 Å, with a dipole correction. Its k-mesh is 2×2 shifted for structures and 2×2 shifted for energies, which are extrapolated from a Gaussian smearing of 0.2 eV. Each energy had a search for lower electronic states. rev-vdW-DF2's also tested for a magnet, and the other methods have spin only where it found one. In a bond or a structure the slab's atoms are marked (s) and the layer's (l), and z is from the slab's highest atom under the layer alone. Atoms count as bonded within 1.22 times the sum of their covalent radii plus 0.1 Å, and hollows of different stacking aren't told apart. Wavenumbers are with the slab held still, so by the reduced mass the stretch of a bond to one of its atoms is too low, by up to about half where that atom is much the lighter. The layer is held still too, so the stretch of a heavy atom's bond to one of its light atoms can be several times too low. The layer's copies are spectators, and whatever the equation names is added to them. Every structure has that same count, which stay whole on the slab but are arranged anew, and its energy is taken against the layer alone, as its own search arranged it, which needn't be the lowest way. What is added can squeeze the spectators into the rest of a small cell, which can cost more than on a wide face at this coverage. Only a metal atom that is added, bare or in a complex, may bond to spectators, and not if one of its ligands is their like. Any other bond to one counts as another species, and so as another step. Whether such a layer would form, or last at a process's temperature, isn't tested here.", "the_layer_alone_in_rev-vdW-DF2": {"copies_by_their_bonds": {"C to 1 Mo (×2); C to 2 Mo (×4)": 1}}, "known_errors": ["Against 9 binding energies of H, O and small molecules on Ru, Rh and Ir, derived from measurements, the mean absolute error was 0.33 eV (29% of the mean size) in rev-vdW-DF2, 0.49 (43%) in r²SCAN+rVV10, 0.33 (29%) in optB88-vdW and 0.29 (25%) in RPBE. In rev-vdW-DF2, all of them were too strong. RPBE's error is mostly that of NH₃ and two alkanes, which it binds too weakly or not at all. In rev-vdW-DF2, 7 differences between them of over 0.2 eV (0.61 on average) were 25% off, and 100% had the right sign. So rev-vdW-DF2 missed our pass mark (0.2 eV and 25%, with differences under 50% off and 85% right in sign). Trends between faces are barely tested. No measured case had a halogen, a precursor or a large ligand, or was on Mo or a compound.", "In all 26 whole reactions that were checked against tabulated enthalpies (of metal halides, carbonyls and RuO₄), all four methods put the way from the gaseous precursor to the film too far uphill, by a mean 1.6 to 1.9 eV a molecule (47% to 57% of the mean size). Their spread doesn't show this error, and how it's shared among the steps is unknown.", "That check is of clean faces. Among spectators only two values were checked, water's binding among O on Ru and CO's barrier to burning among O on Rh (with 0.44 of a layer, against the measured 0.5), and the mean absolute error was 0.18 eV (20% of the mean size) in rev-vdW-DF2, 0.33 (37%) in r²SCAN+rVV10, 0.18 (21%) in optB88-vdW and 0.27 (30%) in RPBE. These are too few for a pass.", "A lower arrangement may exist. A fragment that is no step's reactant has seldom had such a start.", "Of 161 random states and tops on covered faces, a search twice as long from another seed found one lower by over 0.1 eV for 29 (18%), by 1.12 eV at most, and only a higher one for 25. It found one for 1 of the 2 that had none.", "In 14 random cases with no spin in the narrower cells, VASP's r²SCAN+rVV10 gave the saddles' heights over their two ends within 0.008 eV of this program's on average (1.0% of their mean size), and 0.04 eV at worst."], "search": "The learned potential PET-MAD relaxed 56 starts, and then 32 changes to the lowest. The starts brought the free molecule down onto the layer or into a hole in it, or took its poses from the clean face, so a lower form may lie behind a barrier. Another learned potential relaxed the lowest again. DFT relaxed 4 of the proposed structures.", "reaction": "Mo(PhEt)2(g) → Mo(PhEt)2*", "its_energy_eV": {"covered": {"rev-vdW-DF2": -5.55, "r²SCAN+rVV10": -6.13, "optB88-vdW": -5.4, "RPBE": -2.39, "range": "3.74 eV, 77% of their mean size (0.73 eV without RPBE)", "signs": "agree"}, "clean": {"rev-vdW-DF2": -5.75, "r²SCAN+rVV10": -6.38, "optB88-vdW": -5.53, "RPBE": -2.89}}, "rise_from_the_clean_face_eV": {"rev-vdW-DF2": 0.2, "r²SCAN+rVV10": 0.25, "optB88-vdW": 0.13, "RPBE": 0.49, "range": "0.36 eV, 135% of their mean size (0.12 eV without RPBE)", "signs": "agree"}, "in_rev-vdW-DF2": {"bonded": "Mo to 6 Mo; C to 1 Mo (×4); C to 2 Mo (×5); H to 1 Mo", "bonded_on_the_clean_face": "Mo to 6 Mo; C to 1 Mo (×4); C to 2 Mo (×5); H to 1 Mo", "bonds_to_the_slab_Å": {"Mo1–Mo(s)": [2.61, 2.65, 2.68, 2.9, 3.1, 3.15], "C9–Mo(s)": [2.23], "C10–Mo(s)": [2.42, 2.44], "C12–Mo(s)": [2.38, 2.5], "C14–Mo(s)": [2.38, 2.48], "C16–Mo(s)": [2.19], "C18–Mo(s)": [2.39, 2.63], "C30–Mo(s)": [2.28, 2.4], "H31–Mo(s)": [2.13], "C32–Mo(s)": [2.25], "C34–Mo(s)": [2.69]}, "own_bonds_Å": {"C2–C6": 1.54, "C6–C9": 1.51, "C9–C10": 1.45, "C10–C12": 1.48, "C12–C14": 1.48, "Mo1–C16": 2.69, "C14–C16": 1.47, "C9–C18": 1.44, "C16–C18": 1.48, "C20–C24": 1.54, "Mo1–C27": 2.29, "C24–C27": 1.51, "Mo1–C28": 2.54, "C27–C28": 1.42, "C28–C30": 1.48, "C30–C32": 1.45, "C32–C34": 1.42, "Mo1–C36": 2.33, "C27–C36": 1.44, "C34–C36": 1.43}, "bader_charge_e": -1.73, "bader_charges_e": {"Mo1": 0.39, "C2": 0.03, "C6": 0.07, "C9": -0.15, "C10": -0.27, "C12": -0.25, "C14": -0.24, "C16": -0.25, "C18": -0.24, "C20": 0.03, "C24": 0.06, "C27": -0.13, "C28": -0.12, "C30": -0.3, "C32": -0.17, "C34": -0.11, "C36": -0.18}, "work_function_eV": {"the_layer_alone": 4.01, "with_it": 3.45}, "wavenumbers_cm-1": "52 61 70 71 82 96 109 117 128 131 146 165 175 180 206 207 220 222 277 281 315 341 346 367 369 409 452 471 472 522 538 539 562 601 628 679 683 729 740 743 771 774 775 796 817 837 846 848 869 890 919 925 937 938 946 965 1006 1014 1019 1033 1039 1043 1063 1080 1106 1128 1161 1196 1223 1224 1231 1247 1275 1275 1287 1297 1311 1351 1353 1357 1357 1370 1376 1420 1427 1431 1440 1441 1442 1451 1452 2577 2749 2833 2905 2918 2936 2937 2941 2944 2964 3005 3006 3006 3007 3007 3037 3059 3075 3094 3096", "to_the_nearest_spectators_Å": ["H35–H(l) 2.00"], "structure_Å": "Mo1 0.00 0.00 0.82; C2 -4.24 3.24 4.55; H3 -3.19 2.95 4.69; H4 -4.87 2.40 4.89; H5 -4.45 4.10 5.20; C6 -4.53 3.58 3.08; H7 -5.58 3.90 2.98; H8 -3.90 4.43 2.77; C9 -4.28 2.39 2.19; C10 -5.32 1.42 1.94; H11 -6.25 1.58 2.51; C12 -5.00 0.04 1.54; H13 -5.56 -0.76 2.04; C14 -3.58 -0.29 1.27; H15 -3.31 -1.33 1.46; C16 -2.51 0.68 1.53; H17 -1.70 0.31 2.21; C18 -2.94 2.08 1.75; H19 -2.14 2.77 2.12; C20 1.27 2.31 4.67; H21 1.24 1.50 5.41; H22 0.87 3.22 5.15; H23 2.33 2.49 4.42; C24 0.47 1.96 3.42; H25 0.51 2.79 2.70; H26 -0.60 1.82 3.69; C27 0.99 0.70 2.76; C28 2.15 0.74 1.95; H29 2.53 1.72 1.64; C30 3.08 -0.40 1.83; H31 4.17 -0.16 2.05; C32 2.59 -1.68 2.31; H33 3.27 -2.51 2.50; C34 1.22 -1.76 2.68; H35 0.83 -2.73 2.97; C36 0.45 -0.60 3.02; H37 -0.42 -0.72 3.68; Mo(s) -0.45 -0.88 -1.60; Mo(s) 1.93 0.57 -1.54; Mo(s) -2.39 0.73 -0.66; Mo(s) -0.04 2.18 -0.75; Mo(s) 2.06 -1.52 0.13; Mo(s) -0.29 -3.01 -0.04; Mo(s) -4.46 2.58 -0.03; Mo(s) -6.72 1.03 0.01; Mo(s) -4.79 -0.48 -0.78; Mo(s) -2.02 3.78 -0.04; Mo(s) 4.57 -0.24 -0.04; H(l) -0.44 -4.09 2.22"}, "doubts": ["Some of these results are doubtful; see the notes after them."], "notes_on_the_results": {"doubts": ["Mo(PhEt)2* has a ring that lies on the surface, and holds its Mo by only one carbon, so it's well on the way to splitting.", "Mo(PhEt)2* on the clean face has a ring that lies on the slab, and holds its Mo by only one carbon, so it's well on the way to splitting."]}, "run_times": ["a search for a fragment's layers with the learned potential PET-MAD (225 atoms): 5,498 s on 16 vCPUs (AMD EPYC).", "anneals by molecular dynamics, and relaxations with a learned potential, and not DFT (117 atoms): 106 s on one shared H100.", "relaxations with a learned potential, and not DFT, 2 runs (117 to 154 atoms): 1 to 2 s each on one shared H100.", "rev-vdW-DF2 relaxation of a slab in our DFT code, 9 runs (117 to 154 atoms): 313 to 980 s each on 16 vCPUs (AMD EPYC, Intel Xeon).", "rev-vdW-DF2 single point on a slab in our DFT code, with a search for lower electronic states, 6 runs (117 to 154 atoms): 83 to 1,050 s each on 16 vCPUs (AMD EPYC, Intel Xeon).", "a search for a fragment's poses with the learned potential PET-MAD (136 atoms): 2,212 s on 16 vCPUs (Intel Xeon).", "a search for a fragment's poses among spectators with the learned potential PET-MAD (154 atoms): 1,663 s on 16 vCPUs (AMD EPYC).", "r²SCAN+rVV10 single point on a slab in our DFT code, with a search for lower electronic states, 4 runs (117 to 154 atoms): 314 to 596 s each on 16 vCPUs (AMD EPYC, Intel Xeon).", "optB88-vdW single point on a slab in our DFT code, with a search for lower electronic states, 4 runs (117 to 154 atoms): 68 to 169 s each on 16 vCPUs (AMD EPYC, Intel Xeon).", "RPBE single point on a slab in our DFT code, with a search for lower electronic states, 4 runs (117 to 154 atoms): 54 to 117 s each on 16 vCPUs (AMD EPYC, Intel Xeon).", "rev-vdW-DF2 force constants of an adsorbate by finite differences in our DFT code, 7 runs (154 atoms): 1,172 to 3,560 s each on 16 vCPUs (AMD EPYC, Intel Xeon).", "rev-vdW-DF2 relaxation with a molecule's height held in our DFT code, with the learned potential PET-MAD choosing the steps, 2 runs (154 atoms): 1,064 to 1,084 s each on 16 vCPUs (AMD EPYC, Intel Xeon)."]}